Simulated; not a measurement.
{"formula": "Y3Mg3CuAu2", "space_group": "P-62m", "property": "relaxed structure and formation energy", "method": {"name": "r²SCAN", "program": "our DFT code", "known_error": "On alloys and other crystals with few anions or none in our tests, it missed measured formation enthalpies by 0.05 eV per atom and volumes by 1.5% on average. Its competing phases and elements may have used any of our builds. Put on one zero, their energies agreed within 0.13 meV per atom in nine of ten, but about one magnetic run in fifty ended in another state."}, "notes": ["A learned potential took the relaxation's first steps, and DFT finished it. No distortion of lower symmetry was looked for, except any that an order of spins or orbitals brings, so the crystal may be unstable against one.", "The values with spin–orbit coupling rest on a further run, with no atom moved. All the others leave it out. In our tests on six compounds, our DFT code and VASP differed by 0.01 eV per atom on average in the coupling's effect on the formation energy.", "The hull is built from a list of measured and predicted phases of these elements, in the same method. Most of those were relaxed by a learned potential and then loosely by DFT, which in a few left the potential's cell as it was.", "In our tests the cohesive energies of 22 transition metals missed by 0.4 eV per atom on average, and a compound carries its elements' errors in proportion.", "The states at the Fermi level are averaged over about 0.1 eV.", "The formation energy is relative to hcp Y (ferromagnetic in r²SCAN, unlike the real metal; the moments lower that metal by about 40 meV per Y atom), hcp Mg, fcc Cu and fcc Au.", "Our list of phases has no other structure of this formula, so none was compared."], "values": {"formation_energy_eV_per_atom": -0.569, "energy_above_hull_meV_per_atom": 0, "cohesive_energy_eV_per_atom": 3.71, "band_gap_eV": 0.0, "states_at_fermi_level_per_eV_per_atom": 0.7, "unenhanced_sommerfeld_coefficient_mJ_per_K2_per_mol_of_atoms": 1.65, "density_g_per_cm3": 6.62, "volume_Å3_per_atom": 22.22, "magnetic_order": "none", "formation_energy_with_spin_orbit_eV_per_atom": -0.594, "band_gap_with_spin_orbit_eV": 0.0, "states_at_fermi_level_with_spin_orbit_per_eV_per_atom": 0.64, "dimensions_of_bonding": 3, "is_polar": false, "nearest_neighbours_Å": {"Mg–Cu": 2.7, "Mg–Au": 2.97, "Y–Au": 3.04}, "neighbours": {"Y": "4 Au at 3.04 Å, 1 Cu at 3.14 Å and 6 Mg (2 at 3.32 and 4 at 3.38 Å)", "Mg": "2 Cu at 2.70 Å (94° apart), 2 Au at 2.97 Å, 2 Mg at 3.17 Å and 6 Y (2 at 3.32 and 4 at 3.38 Å)", "Cu": "6 Mg at 2.70 Å and 3 Y at 3.14 Å", "Au": "3 Mg at 2.97 Å and 6 Y at 3.04 Å"}, "shortest_distances_of_other_pairs_Å": {"Y–Y": 3.96, "Cu–Cu": 3.96, "Au–Au": 3.96}, "lowest_mixture_of_other_formulas": [{"formula": "YMgAu", "space_group": "P-62m", "share_of_atoms": 0.667, "formation_energy_eV_per_atom": -0.738, "structure_is_from": "the Materials Project"}, {"formula": "Y2MgCu2", "space_group": "P4/mbm", "share_of_atoms": 0.212, "formation_energy_eV_per_atom": -0.232, "structure_is_from": "the Materials Project"}, {"formula": "Y5Mg13Cu5", "space_group": "Cmcm", "share_of_atoms": 0.122, "formation_energy_eV_per_atom": -0.157, "structure_is_from": "the Materials Project"}], "energy_above_that_mixture_meV_per_atom": -9}, "structure": {"cell": {"a": 7.638, "c": 3.957}, "sites": [["Y", "3f", 0.4116, 0, 0], ["Mg", "3g", 0.7601, 0, 0.5], ["Cu", "1a", 0, 0, 0], ["Au", "2d", "1/3", "2/3", 0.5]], "relaxed_in": "r²SCAN", "before_relaxation": {"source": "a calculated one from the Open Quantum Materials Database", "space_group": "P-62m", "cell": {"a": 7.565, "c": 4.07}, "sites": [["Y", "3f", 0.4105, 0, 0], ["Mg", "3g", 0.7603, 0, 0.5], ["Cu", "1a", 0, 0, 0], ["Au", "2d", "1/3", "2/3", 0.5]]}}, "notes_on_the_results": {"notes": ["The relaxed crystal is itself among the listed phases, one from OQMD.", "No lower state came from starting with parallel or opposed spins."]}, "run_times": {"relaxation_and_ground_state": ["The learned potential PET-MAD, first guess at the structure, which DFT may not use (9 atoms): 9 s on 4 vCPUs (AMD EPYC).", "Our DFT code, r²SCAN single point, 10 runs (9 atoms): from 16 s (225 k-points, light settings) to 64 s (225 k-points, spin-polarised, light settings) on 4 vCPUs (Intel Xeon), summing to 4.9 min.", "Our DFT code, r²SCAN single point, 4 runs (18 atoms, spin-polarised, light settings): from 25 s to 31 s (both of those: 5×5×5 k-mesh) on 16 vCPUs, summing to 1.9 min.", "Our DFT code, r²SCAN relaxation (9 atoms, 250 k-points, 5 steps): 32 s on 4 vCPUs (Intel Xeon).", "Our DFT code, r²SCAN relaxation (9 atoms, 588 k-points, 7 steps): 14 s on 16 vCPUs (AMD EPYC).", "Our DFT code, r²SCAN single point with band energies (9 atoms, 250 k-points, bands at 128 k-points): 13 s on 16 vCPUs (Intel Xeon).", "Our DFT code, r²SCAN single point with density of states (9 atoms, 128 k-points, 1,024-point k-mesh for the density of states): 31 s on 4 vCPUs (Intel Xeon).", "Our DFT code, r²SCAN+SOC single point with density of states (9 atoms, 128 k-points, 1,024-point k-mesh for the density of states): 18 s on 16 vCPUs (AMD EPYC).", "Together these used 67 vCPU-minutes."]}}